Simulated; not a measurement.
{"formula": "Na4LaCe3S8", "space_group": "R-3m", "property": "Bader charges", "method": {"name": "r²SCAN, with Bader's analysis of the density", "program": "our DFT code", "known_error": "In our tests on over 100 crystals, our DFT code's and VASP's mean charges of an element differed by 0.01 e in the median, and by about 0.3 e at most, in perchlorates, where our DFT code's match a calculation with all the electrons."}, "notes": ["A Bader charge is not an oxidation state: in a salt it's usually smaller, and in an alloy it also counts how the atoms share the space.", "Our own script averages the atoms' charges, and gives any maximum of the density on a bond between two like atoms of a non-metal or metalloid to those atoms.", "The remaining notes are on the crystal's structure and ground state.", "r²SCAN leaves the 4f electron of trivalent Ce at the Fermi level, which can make an insulator a metal. A partly filled 4f shell has several states in r²SCAN, and a calculation can end in one that is up to 0.1 eV per atom above the lowest.", "r²SCAN can choose the wrong magnetic order, or give one to a crystal that really has none."], "caution": "The crystal's structure or ground state is in some doubt; see the notes after the results.", "values": {"mean_charges_e": {"Na": 0.87, "La": 1.91, "Ce": 1.88, "S": -1.38}, "mean_basin_volumes_Å3": {"Na": 9.8, "La": 21.0, "Ce": 20.4, "S": 35.0}}, "structure": {"cell": {"a": 8.368, "c": 19.845}, "sites": [["Na", "3a", 0, 0, 0], ["Na", "9e", 0.5, 0, 0], ["La", "3b", 0, 0, 0.5], ["Ce", "9d", 0.5, 0, 0.5], ["S", "6c", 0, 0, 0.2449], ["S", "18h", 0.1654, 0.8346, 0.0881]], "relaxed_in": "r²SCAN", "starting_structure": "a calculated one from the Alexandria database"}, "ground_state": {"method": "r²SCAN", "program": "our DFT code", "energy_above_hull_meV_per_atom": 0, "magnetic_order": "ferrimagnetic", "kind_of_order_is_decided_in_this_method": false}, "notes_on_the_results": {"notes": ["The remaining notes are on the crystal's structure and ground state.", "The magnetic order is undecided, since the lowest states are too close to rank with confidence.", "The magnetic order is in doubt, since the runs that ranked the orders may have filled the orbitals differently.", "Beside the open 4f shell of trivalent Ce, the gap in r²SCAN usually opens at the 4f levels, and one of this size was typically a third of HSE06's in our tests."]}, "run_times": {"this_property": ["Our DFT code, r²SCAN single point with Bader charges (16 atoms, 128 k-points, spin-polarised): 1.9 min on 16 vCPUs (Intel Xeon)."]}}